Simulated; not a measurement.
{"formula": "Hf3NiPd3As4", "space_group": "Pm", "property": "phonon spectrum", "method": {"name": "harmonic phonons by finite displacements in r²SCAN", "program": "The DFT code for the forces and phonopy 4.13 for the interpolation, with our own scripts for the force constants and sums", "known_error": "In our tests on crystals that r²SCAN makes metals without moments, the entropy at 298 K was typically 2% from the measured one and at worst 13% too low (13 crystals), the highest optical frequency at Γ, without any longitudinal shift, typically 4% and at worst 14% (14), and the zone's boundary wasn't tested."}, "notes": ["The force constants are from frozen waves at 8 distinct wavevectors, on a superlattice that is at least 7 Å across.", "The electrons are smeared by 0.15 eV, which weakens any anomaly that comes from the Fermi surface.", "On a superlattice under 10 Å across the displacements may be off by 5% or more, since it has few of the long waves on which they rest.", "The sums over the modes are given whether or not the crystal survives to each temperature, and leave out anharmonicity, thermal expansion and the electrons' part.", "The k-points can move a metal's low modes far: in our tests a denser mesh raised one by half in one metal, and made a large imaginary one real in another.", "An instability that the Fermi surface causes between the calculated wavevectors could be missed, as could a weak one to a uniform strain.", "The Debye temperature is that of a Debye spectrum with the same mean frequency, and can lie far from the usual one, which rests on the sound waves.", "The dispersion's lines are in the reciprocal axes of the conventional cell, and run from Γ up to the wave that doubles the primitive cell. A point with * is interpolated, which is least sure for the lowest branches, and can make a real mode imaginary. On a superlattice under 10 Å across, a low mode with * can be off by half or more, as one was in our test of HfVGe.", "Wavevectors q are in the reciprocal axes of the conventional cell.", "The values leave out spin–orbit coupling."], "caution": "Some of these results are doubtful; see the notes after them.", "values": {"has_imaginary_modes": false, "highest_frequency_cm-1": 266, "optical_frequencies_at_gamma_cm-1": [72, 79, 86, 88, 92, 102, 107, 108, 113, 114, 116, 119, 125, 133, 138, 147, 150, 157, 177, 184, 189, 202, 216, 217, 223, 226, 233, 242, 252, 265], "frequencies_at_zone_boundary_cm-1": {"q = (0, 0, 1/2)": [42, 45, 53, 55, 84, 85, 97, 98, 104, 107, 109, 110, 114, 115, 116, 121, 124, 135, 138, 158, 160, 178, 184, 186, 200, 217, 218, 225, 228, 234, 242, 249, 265], "q = (1/2, 0, 0)": [45, 52, 62, 73, 78, 87, 88, 92, 95, 97, 104, 107, 116, 122, 123, 128, 130, 134, 145, 149, 157, 175, 182, 187, 200, 213, 218, 223, 227, 231, 241, 249, 266], "q = (1/2, 0, 1/2)": [54, 62, 67, 68, 76, 81, 82, 97, 103, 108, 110, 115, 118, 120, 122, 124, 128, 132, 141, 146, 160, 174, 181, 182, 197, 216, 219, 225, 228, 231, 241, 249, 263], "q = (1/2, 1/2, 1/2)": [65, 78, 79, 85, 93, 95, 95, 98, 101, 103, 106, 109, 114, 116, 120, 127, 130, 134, 152, 161, 162, 175, 176, 178, 210, 217, 224, 235, 239, 242, 251, 256, 262], "q = (0, 1/2, 0)": [68, 73, 83, 84, 90, 91, 95, 96, 97, 104, 108, 110, 117, 120, 120, 126, 136, 137, 148, 155, 165, 174, 176, 179, 209, 217, 227, 230, 242, 243, 245, 261, 264], "q = (0, 1/2, 1/2)": [72, 74, 78, 86, 87, 96, 97, 103, 104, 106, 108, 114, 116, 118, 120, 120, 129, 136, 143, 156, 165, 177, 177, 182, 209, 219, 226, 233, 240, 243, 249, 258, 260], "q = (1/2, 1/2, 0)": [74, 77, 79, 82, 89, 91, 92, 98, 99, 102, 103, 106, 114, 119, 124, 125, 132, 133, 154, 162, 164, 173, 176, 178, 211, 215, 225, 231, 241, 242, 246, 261, 264]}, "dispersion_cm-1": {"(ζ, 0, 0)": {"ζ = 0": [0, 0, 0, 72, 79, 86, 88, 92, 102, 107, 108, 113, 114, 116, 119, 125, 133, 138, 147, 150, 157, 177, 184, 189, 202, 216, 217, 223, 226, 233, 242, 252, 265], "ζ = 1/4*": [28, 33, 50, 70, 77, 86, 87, 90, 101, 101, 108, 110, 113, 122, 122, 128, 133, 135, 146, 149, 157, 175, 183, 188, 201, 215, 217, 223, 227, 232, 242, 250, 265], "ζ = 1/2": [45, 52, 62, 73, 78, 87, 88, 92, 95, 97, 104, 107, 116, 122, 123, 128, 130, 134, 145, 149, 157, 175, 182, 187, 200, 213, 218, 223, 227, 231, 241, 249, 266]}, "(0, ζ, 0)": {"ζ = 0": [0, 0, 0, 72, 79, 86, 88, 92, 102, 107, 108, 113, 114, 116, 119, 125, 133, 138, 147, 150, 157, 177, 184, 189, 202, 216, 217, 223, 226, 233, 242, 252, 265], "ζ = 1/4*": [47, 53, 77, 81, 84, 90, 93, 95, 98, 102, 104, 108, 115, 117, 124, 126, 136, 139, 145, 152, 156, 175, 179, 185, 210, 213, 223, 229, 234, 235, 244, 256, 264], "ζ = 1/2": [68, 73, 83, 84, 90, 91, 95, 96, 97, 104, 108, 110, 117, 120, 120, 126, 136, 137, 148, 155, 165, 174, 176, 179, 209, 217, 227, 230, 242, 243, 245, 261, 264]}, "(0, 0, ζ)": {"ζ = 0": [0, 0, 0, 72, 79, 86, 88, 92, 102, 107, 108, 113, 114, 116, 119, 125, 133, 138, 147, 150, 157, 177, 184, 189, 202, 216, 217, 223, 226, 233, 242, 252, 265], "ζ = 1/4*": [24, 25, 51, 68, 70, 82, 93, 95, 105, 107, 108, 114, 114, 116, 117, 123, 133, 135, 139, 155, 158, 178, 184, 187, 201, 217, 217, 224, 227, 233, 242, 250, 265], "ζ = 1/2": [42, 45, 53, 55, 84, 85, 97, 98, 104, 107, 109, 110, 114, 115, 116, 121, 124, 135, 138, 158, 160, 178, 184, 186, 200, 217, 218, 225, 228, 234, 242, 249, 265]}}, "density_of_states": {"bin_width_cm-1": 20, "percent_of_modes": [0, 1, 3, 9, 13, 17, 13, 8, 7, 4, 7, 10, 7, 3]}, "mean_frequency_cm-1": 148, "mean_frequency_by_element_cm-1": {"Hf": 116, "Ni": 155, "Pd": 126, "As": 188}, "debye_temperature_of_the_mean_frequency_K": 285, "widest_gap_cm-1": 8, "branch_groups": [{"branches": 21, "range_cm-1": [0, 165], "kinetic_energy_percent": {"Hf": 38, "Pd": 36, "As": 17}}, {"branches": 3, "range_cm-1": [172, 189], "kinetic_energy_percent": {"As": 58, "Ni": 15, "Hf": 14, "Pd": 12}}, {"branches": 9, "range_cm-1": [197, 266], "kinetic_energy_percent": {"As": 74, "Pd": 12}}], "zero_point_energy_meV_per_atom": 27.6, "vibrational_free_energy_meV_per_atom": {"50 K": 27, "100 K": 23, "200 K": 1, "298 K": -31, "600 K": -174, "1000 K": -423}, "vibrational_entropy_J_per_K_mol_atoms": {"50 K": 4.0, "100 K": 13.0, "200 K": 27.0, "298 K": 36.2, "600 K": 53.2, "1000 K": 65.8}, "isochoric_heat_capacity_J_per_K_mol_atoms": {"50 K": 8.5, "100 K": 17.2, "200 K": 22.4, "298 K": 23.8, "600 K": 24.6, "1000 K": 24.8}, "isochoric_specific_heat_at_298_K_J_per_g_K": 0.215, "mean_on_site_force_constant_N_per_m": {"Hf": 160, "Ni": 91, "Pd": 116, "As": 172}, "rms_displacement_along_one_axis_at_298_K_Å": {"Hf": 0.07, "Ni": 0.09, "Pd": 0.084, "As": 0.074}, "rms_displacement_along_one_axis_at_0_K_Å": {"Hf": 0.031, "Ni": 0.046, "Pd": 0.038, "As": 0.038}, "rms_displacement_by_axis_at_298_K_Å": {"Hf": {"a": 0.07, "b": 0.07, "c": 0.069}, "Ni": {"a": 0.098, "b": 0.085, "c": 0.086}, "Pd": {"a": 0.088, "b": 0.085, "c": 0.079}, "As": {"a": 0.075, "b": 0.073, "c": 0.075}}}, "structure": {"cell": {"a": 6.555, "b": 3.865, "c": 7.588, "beta": 89.95}, "sites": [["Hf", "1a", 0, 0, 0], ["Hf", "1a", 0.4948, 0, 0.1273], ["Hf", "1b", 0.575, 0.5, 0.5077], ["Ni", "1b", 0.6666, 0.5, 0.8751], ["Pd", "1a", 0.4121, 0, 0.757], ["Pd", "1a", 0.8849, 0, 0.3851], ["Pd", "1b", 0.1843, 0.5, 0.2586], ["As", "1a", 0.2883, 0, 0.4465], ["As", "1a", 0.8027, 0, 0.7053], ["As", "1b", 0.2776, 0.5, 0.9331], ["As", "1b", 0.779, 0.5, 0.1776]], "relaxed_in": "r²SCAN", "starting_structure": "a calculated one from the Open Quantum Materials Database"}, "ground_state": {"method": "r²SCAN", "program": "dft", "energy_above_hull_meV_per_atom": 13, "magnetic_order": "none"}, "notes_on_the_results": {"notes": ["The zone's boundary is listed only where a wave doubles the cell. The softest mode there has 44% of its kinetic energy on Hf, 34% on Pd and 21% on As, and moves the atoms mostly along b. Pd moves furthest.", "It's calculated as a metal, without LO–TO splitting, so if the real crystal has a gap, the top of each band of modes may be too low."]}, "run_times": {"this_property": ["r²SCAN single point, 179 runs: from 28 s (11 atoms, 384 k-points) to 4.1 min (22 atoms, 192 k-points) on 16 vCPUs, summing to 4.9 h.", "phonopy, phonon spectrum and thermal properties from given force constants (11 atoms): 1 s on 4 vCPUs (AMD EPYC).", "phonopy, phonon density of states from given force constants (11 atoms): 2 s on 4 vCPUs (AMD EPYC).", "phonopy, phonon dispersion from given force constants (11 atoms): 2 s on 4 vCPUs (AMD EPYC).", "Together these used 78 vCPU-hours."]}}